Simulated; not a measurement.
{"formula": "LuCo3B2", "space_group": "P6/mmm", "property": "sound speeds, the Debye temperature, and rough estimates of the thermal conductivity", "method": {"name": "Christoffel's equation for sound, starting from the crystal as relaxed in r²SCAN+rVV10", "program": "dft", "run_in": "r²SCAN+rVV10", "by_quantity": ["Debye temperature, longitudinal speed of sound, transverse speed of sound: r²SCAN+rVV10, from the elastic constants"], "in_general": "The elastic constants, from strained cells in the ground state's own method, give the speeds and the Debye temperature. Cahill's model gives the conductivity of a glass, and Slack's formula a rough one for the crystal, with no scattering calculated and the anharmonicity guessed from Poisson's ratio. In our test on 51 measured crystals, with r²SCAN's elastic constants, Slack's was typically off by a factor of 2.6, either way. The ground state's own program gives the stresses. Our own scripts fit the elastic constants to them, and apply the published formulas."}, "values": {"longitudinal_sound_speed_of_a_polycrystal_in_km/s": 6.52, "shear_sound_speed_of_a_polycrystal_in_km/s": 3.85, "Debye_mean_of_the_sound_speeds_in_km/s": 4.26, "highest_sound_speed_in_any_direction_in_km/s": 6.63, "lowest_sound_speed_in_any_direction_in_km/s": 3.5, "acoustic_impedance_of_a_polycrystal_in_MRayl": 65.0, "Debye_temperature_from_the_elastic_constants_in_K": 582, "least_lattice_thermal_conductivity_at_300_K_by_Cahill's_model_in_W/(m_K)": 1.34, "lattice_thermal_conductivity_at_300_K_by_Slack's_formula_in_W/(m_K)": null}, "structure": {"cell": {"a": 4.958, "c": 2.923}, "sites": [["Lu", "1a", 0, 0, 0], ["Co", "3g", 0.5, 0, 0.5], ["B", "2c", "1/3", "2/3", 0]], "relaxed_in": "r²SCAN+rVV10", "starting_structure": "a measured one from the Crystallography Open Database"}, "notes_on_the_results": {"notes": ["Sound, from the elastic constants by the DFT code's r²SCAN+rVV10: in a polycrystal 6.52 km/s lengthwise and 3.85 in shear, from a bulk modulus of 226 GPa, a shear modulus of 148 GPa and a density of 9.97 g/cm³. Its acoustic impedance is 65.0 MRayl.", "The three waves' speeds in km/s are 6.52, 4.00 and 3.99 along a; 6.10, 3.99 and 3.99 along c. Over all directions they range from 3.50 to 6.63.", "Debye temperature: 582 K, from a mean speed of 4.26 km/s, which is over the single crystal's directions and weights the slowest waves most.", "Cahill's model gives 1.34 W/(m K) at 300 K for the conductivity that its lattice would have as a glass, which is roughly the least that it could have.", "In r²SCAN+rVV10 it is a metal, whose electrons carry and scatter heat, so Slack's estimate is left out."], "on_the_method": {"caveats": ["Its ground state is ferrimagnetic by opposed spins, unequal in size or number, on sites that are all alike in the starting structure."]}}, "run_times": {"this_calculation": ["r²SCAN+rVV10 relaxation in a fixed cell for the elastic constants, 7 runs (6 atoms, 4,508 k-points, spin-polarised, 3 steps): 3.1 to 8.3 min each on 16 vCPUs, summing to 30 min."]}}